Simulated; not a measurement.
{"series": "Sharp joins with PdAl(001)", "what_changes": "the other conductor, and with it the match of the lattices", "about": "These values are gathered from the members' own records, and the series may have further members that aren't given here. A pair of members is compared in the methods that have both. The methods disagree on it if two put it in opposite orders, each by more than any stated margin, and it's otherwise too close to tell if one is within that margin. Signs are counted likewise. A percentage is null where the mean size is within the margin. Agreement between methods doesn't show that they're right.", "quantities": [{"quantity": "the specific resistance at 300 K, in fΩ m²", "methods_and_checks": ["Landauer transmission at zero bias between perfect leads, by plane-wave DFT, with every method on one structure. The value is 1/G − (1/G₁ + 1/G₂)/2, where G₁ and G₂ are the ballistic conductances of the two leads alone. This method missed its lab check. On sharp joins of 27 pairs of elemental metals, the main method differed from the resistances measured in cold, mostly sputtered multilayers by a factor of 1.8 on average, with 16 too high, and several off by over threefold. A magnet counted by a quarter of the sum of its two spins' resistances. Without the 4 pairs that mix most in those samples the mean factor was 1.6. Where two pairs' measurements differ by over 75%, it ordered them rightly 83% of the time. Through a layer of h-BN it was many orders of magnitude under the one measurement, whose transferred sheet may not have been in clean contact. We found no usable measurement for a conducting liner, a residue or a compound's join."], "members": [{"member": "Cu(111)", "note": "17:4 cells of Cu:PdAl, with their closest rows 5° apart and strains of up to 1.7%.", "r²SCAN": 2.47, "PBEsol": 2.56, "LAK": 2.4}, {"member": "Mo(110)", "note": "20:6 cells of Mo:PdAl, with their closest rows 5° apart and strains of up to 0.9%. Other forms, in r²SCAN: 3.25 (0.04 J/m² higher).", "r²SCAN": 3.25, "PBEsol": 3.22, "LAK": 3.3}, {"member": "Ru(0001)", "note": "15:4 cells of Ru:PdAl, with their closest rows 7° apart and strains of up to 1.0%.", "r²SCAN": 3.67, "PBEsol": 3.79, "LAK": 3.55}], "agreement": {"margin": 0.02, "all methods": {"on_each_member's_sign": {"agree": 3, "disagree": 0}, "on_each_pair's_order": {"agree": 3, "disagree": 0}}, "PBEsol against r²SCAN": {"on_each_member's_sign": {"agree": 3, "disagree": 0}, "on_each_pair's_order": {"agree": 3, "disagree": 0}, "mean_difference": 0.06, "mean_absolute_difference_as_percent_of_the_mean_size": 2.6, "mean_absolute_difference_in_changes_between_members_as_percent_of_their_mean_size": 12.5}, "LAK against r²SCAN": {"on_each_member's_sign": {"agree": 3, "disagree": 0}, "on_each_pair's_order": {"agree": 3, "disagree": 0}, "mean_difference": -0.0467, "mean_absolute_difference_as_percent_of_the_mean_size": 2.6, "mean_absolute_difference_in_changes_between_members_as_percent_of_their_mean_size": 14.2}}}, {"quantity": "the work of adhesion (the least, where several interfaces were parted), in J/m²", "methods_and_checks": ["Plane-wave DFT, at 0 K, with the other methods as single points. Works of adhesion missed our lab check, on 12 similar pairs, nearly all with Cu. Clean cells at 0 K differed from the measurements, most of which were made hot, by 99% of their size on average (10 too high)."], "members": [{"member": "Cu(111)", "note": "17:4 cells of Cu:PdAl, with their closest rows 5° apart and strains of up to 1.7%.", "r²SCAN": 2.3, "PBEsol": 2.47, "RPBE": 1.68}, {"member": "Mo(110)", "note": "20:6 cells of Mo:PdAl, with their closest rows 5° apart and strains of up to 0.9%.", "r²SCAN": 2.9, "PBEsol": 3.13, "RPBE": 2.37}, {"member": "Ru(0001)", "note": "15:4 cells of Ru:PdAl, with their closest rows 7° apart and strains of up to 1.0%.", "r²SCAN": 2.98, "PBEsol": 3.21, "RPBE": 2.4}], "agreement": {"margin": 0.05, "all methods": {"on_each_member's_sign": {"agree": 3, "disagree": 0}, "on_each_pair's_order": {"agree": 2, "disagree": 0, "too_close_to_tell": 1}}, "PBEsol against r²SCAN": {"on_each_member's_sign": {"agree": 3, "disagree": 0}, "on_each_pair's_order": {"agree": 3, "disagree": 0}, "mean_difference": 0.21, "mean_absolute_difference_as_percent_of_the_mean_size": 7.7, "mean_absolute_difference_in_changes_between_members_as_percent_of_their_mean_size": 8.8}, "RPBE against r²SCAN": {"on_each_member's_sign": {"agree": 3, "disagree": 0}, "on_each_pair's_order": {"agree": 2, "disagree": 0, "too_close_to_tell": 1}, "mean_difference": -0.577, "mean_absolute_difference_as_percent_of_the_mean_size": 21.1, "mean_absolute_difference_in_changes_between_members_as_percent_of_their_mean_size": 13.2}}}]}